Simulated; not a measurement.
{"formula": "SrZrBi", "space_group": "P4/nmm", "property": "magnetic ground state among collinear orders", "method": {"name": "r²SCAN+rVV10", "program": "dft", "known_error": "On metals with no moment on V to Ni or in an f shell in our tests, it told rightly whether a magnet has a net moment or is an antiferromagnet in 4 of 7, gave moments to 7 of 18 that have no magnetic order, and made weak magnets' moments several times too large. Its competing phases and elements may have used any of our builds. Put on one zero, their energies agreed within 0.13 meV per atom in nine of ten, but about one magnetic run in fifty ended in another state."}, "notes": ["The moments are spins alone, and a site's is that within a sphere whose radius is about 0.4 of its atom's shortest bond.", "The values leave out spin–orbit coupling."], "caution": "Some of these results are doubtful; see the notes after them.", "structure": {"origin_choice": 2, "cell": {"a": 4.527, "c": 8.867}, "sites": [["Sr", "2c", 0.25, 0.25, 0.3425], ["Zr", "2a", 0.75, 0.25, 0], ["Bi", "2c", 0.25, 0.25, 0.7547]], "relaxed_in": "r²SCAN+rVV10", "starting_structure": "a calculated one from the Alexandria database"}, "values": {"magnetic_order": "antiferromagnetic", "kind_of_order_is_decided_in_this_method": false, "net_moment_μB_per_formula_unit": 0.0, "site_moments_μB": {"Zr": [0.16, -0.16]}, "list_of_orders": [{"order": "the ground state's order (spins opposed in half of the Zr–Zr pairs at 3.20 Å and none at 8.87 Å)", "energy_meV_per_magnetic_atom": -0.3}, {"order": "spins opposed in half of the Zr–Zr pairs at 3.20 Å and all at 8.87 Å", "energy_meV_per_magnetic_atom": -0.3}, {"order": "parallel spins (0.1 μB on Zr)", "energy_meV_per_magnetic_atom": 0}, {"order": "no moments", "energy_meV_per_magnetic_atom": 3.2}]}, "ground_state": {"method": "r²SCAN+rVV10", "program": "dft", "energy_above_hull_meV_per_atom": 86}, "notes_on_the_results": {"notes": ["By their coarse meshes of k-points, the list's energies can be several meV off.", "The magnetic order is undecided, since the lowest states are too close to rank with confidence. The values are for one of them. Spins are opposed in half of the Zr–Zr pairs at 3.20 Å and in half at 4.53 Å. The spins form (100) layers 2.3 Å apart, two up and two down. Only some starts reach its moments, and DFT often gives such a metal moments that the real one lacks, so this one's may not be real.", "This is the lowest state found from nine collinear starts. The list's distances and energies, per Zr, are from rougher runs with fewer k-points, on the structure relaxed from parallel spins. With the full k-points, and relaxed only where that promised a gain, this state lies 1.3 meV per Zr below the state without moments. Relaxing this order promised next to no gain, so its structure is the one to which the parallel start relaxed."]}}